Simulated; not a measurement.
{"formula": "Ag14AuBi", "space_group": "Amm2", "property": "electric field gradients and quadrupole couplings", "method": {"name": "r²SCAN", "program": "dft", "known_error": "These runs use's own PAW data, which differ from the ground state's."}, "notes": ["Spin–orbit coupling is left out, which can move the gradients at and beside Au and Bi. In our tests it moved some heavy elements' by next to nothing, and Bi's in Bi₂Se₃ by over half."], "caution": "Some of these results are doubtful; see the notes after them.", "values": {"sites": {"Ag1": {"Vzz_1e21_V_per_m2": -1.92, "asymmetry": 0.02}, "Ag2": {"Vzz_1e21_V_per_m2": -0.83, "asymmetry": 0.59}, "Ag3": {"Vzz_1e21_V_per_m2": null}, "Ag4": {"Vzz_1e21_V_per_m2": -1.76, "asymmetry": 0.18}, "Ag5": {"Vzz_1e21_V_per_m2": null}, "Ag6": {"Vzz_1e21_V_per_m2": -3.86, "asymmetry": 0.03}, "Ag7": {"Vzz_1e21_V_per_m2": -1.0, "asymmetry": 0.35}, "Au": {"Vzz_1e21_V_per_m2": -6.91, "asymmetry": 0.24, "isotope": "197Au", "quadrupole_coupling_size_MHz": 91.4, "highest_NQR_line_MHz": 46.2}, "Bi": {"Vzz_1e21_V_per_m2": 13.2, "asymmetry": 0.37, "Vzz_axis": "along b (towards a neighbouring Au)", "isotope": "209Bi", "quadrupole_coupling_size_MHz": 135, "highest_NQR_line_MHz": 22.2}}}, "structure": {"cell": {"a": 9.609, "b": 5.902, "c": 10.217}, "sites": [["Ag", "2a", 0, 0, 0], ["Ag", "2a", 0, 0, 0.5018], ["Ag", "4c", 0.24, 0, 0.164], ["Ag", "4c", 0.2502, 0, 0.6672], ["Ag", "4d", 0, 0.2477, 0.7497], ["Ag", "4e", 0.5, 0.2485, 0.08], ["Ag", "8f", 0.2407, 0.2459, 0.9188], ["Au", "2b", 0.5, 0, 0.8312], ["Bi", "2b", 0.5, 0, 0.3298]], "relaxed_in": "r²SCAN", "starting_structure": "a calculated one from the Alexandria database"}, "ground_state": {"method": "r²SCAN", "program": "dft", "energy_above_hull_meV_per_atom": 45, "magnetic_order": "none"}, "notes_on_the_results": {"notes": ["The gradients are for atoms at rest. Vzz is the tensor's principal value of largest size. A coupling is the size of eQVzz/h, for the isotope's tabulated quadrupole moment Q (Stone, IAEA, INDC(NDS)-0833, 2021, and for Bi arXiv:2503.19488). A site's number counts its element's sites in the structure's order.", "In 10²¹ V/m², Vzz comes out as −0.54 (asymmetry 0.23) at Ag3 and +0.43 (asymmetry 0.81) at Ag5. That isn't given as a value, since it changes much with the k-points.", "At Bi, a coarser mesh of k-points changes the gradient by 24%.", "By Löwdin's projections in the DFT code, Bi's p orbital along the axis of Vzz holds 1.19 electrons, and the two across it 1.27 each on average. These counts move charge from anions to cations, so they compare only between sites with like neighbours, and to about 0.03 electron. In our tests an imbalance of under 0.2 electron followed the gradient poorly.", "The gradient at Au is less sure than the known error says. Those of linear gold(I) were 11 to 38% too small, and those of square-planar gold(III) up to 1.9 mm/s off, most of all where the measured one is near zero.", "At Ag1, Ag2, Ag4, Ag6, Ag7 and Au, a coarser mesh of k-points may change the gradient by up to a quarter, or by 0.04 × 10²¹ V/m² where it is small.", "Where the asymmetry is near 1, Vzz's sign and axis say little."]}, "run_times": {"this_property": ["r²SCAN single point with electric field gradients (16 atoms, 640 k-points): 4.5 min on 4 vCPUs (Intel Xeon).", "r²SCAN single point with electric field gradients on a coarser k-mesh as a check (16 atoms, 375 k-points): 2.5 min on 4 vCPUs (Intel Xeon).", "r²SCAN single point (16 atoms, 864 k-points): 53 s on 16 vCPUs (AMD EPYC).", "Together these used 42 vCPU-minutes."]}}